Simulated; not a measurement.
{"material": "amorphous Zr₉₃Ta₇ oxide", "family": "optical oxide films and glasses", "design": {"base": "Zr", "second": "Ta", "second_percent": 7, "third": null, "third_percent": 0, "fourth": null, "fourth_percent": 0}, "nominal_atomic_percent": {"O": 67.05, "Ta": 2.31, "Zr": 30.64}, "method": "One cell of this glass, which learned potentials quenched from the melt and DFT then relaxed. One cell's values scatter about the glass's. Springs kept the hot anions from pairing. So fast a quench leaves more disorder than a real glass has, and the composition may really crystallise or unmix. VASP then calculated the cells in r²SCAN+rVV10 at one k-point, without spin. A cell counts as relaxed if no force is over 0.15 eV/Å. A learned potential proposes how the ions follow a strain or a field, and directions in which it slides are pinned. That can leave one cell's modulus a fifth too high. The moduli are Voigt's averages, an upper bound. Neighbours are counted within 1.32 times the cation's usual distance to its three nearest anions, and their means are over the cations. The mean bond length averages each kind of bond's median. The formation energy is from the elements' crystals and molecules, whose runs had their own cutoff and k-meshes, with no correction. The electrons' responses are plain r²SCAN's. The spectrum is of independent electrons on a finer mesh, with the empty bands raised by HSE06's shift. Tauc's line is fitted where α is 30,000 to 200,000 per cm, and no gap is given where it ends well below the cells' lowest transitions. The index is at 633 nm, from ε∞ in a finite field, with that spectrum's dispersion.", "check_against_measurements": {"summary": "Against measurements on dense films and bulk glasses of oxides and oxynitrides, this method's mean error, and its root-mean-square error in a change, were: density 1% low and 5% (45 cases); Young's modulus 18% low and 21% (29 cases); index 1% high and 3% (34 cases); dielectric constant κ 3% low and 37% (76 cases); Tauc gap 13% low and 23% (31 cases, and 1 with no value). Over amorphous materials of all sorts, they were 1% high and 2% for 50 bond lengths, and 1% high and 13% for 53 coordination numbers. No formation energy or thermal conductivity was compared.", "properties": {"density": {"bar": "met", "least_change_taken_as_resolved": "12%"}, "Young's modulus": {"bar": "missed, with an error in a change of 21% (23% among films), against a bar of 11% and 64% for predicting no change", "least_change_taken_as_resolved": "26%"}, "refractive index": {"bar": "missed, with an error in a change of 4.1% among films, against a bar of 3.5% and 19% for predicting no change", "least_change_taken_as_resolved": "7%"}, "dielectric constant κ": {"bar": "missed, with an error in a change of 37% (45% among films), against a bar of 15% and 90% for predicting no change", "least_change_taken_as_resolved": "57%"}, "Tauc gap": {"bar": "missed, with an error in a change of 23%, against a bar of 9% and 39% for predicting no change", "least_change_taken_as_resolved": "26%"}, "mean bond length": {"bar": "missed, with an error in a change of 2.7% among films, against a bar of 2% and 22% for predicting no change", "least_change_taken_as_resolved": "4%"}, "mean coordination number": {"bar": "missed, with an error in a change of 13% (15% among films), against a bar of 10% and 69% for predicting no change", "least_change_taken_as_resolved": "17%"}}}, "known_limit": "In the comparison with measurements, five of nine films with much La or Zr had a calculated κ of 1.6 to 1.8 times the measured one, though two of LaLuO₃ had a third too little. So a rise in κ that comes from adding either may not be real.", "atoms_in_the_cell": {"O": 68, "Ta": 4, "Zr": 29}, "density_g_per_cm3": 6.199, "youngs_modulus_gpa": 148.372, "mean_coordination": 6.818, "mean_bond_length_angstrom": 2.131, "formation_energy_ev_per_atom": -3.591, "bulk_modulus_gpa": 146.356, "shear_modulus_gpa": 55.735, "failures": [], "structure_from_the_learned_potential": {"cubic_cell_side_angstrom": 10.651, "positions_angstrom": {"O": [[1.729, 4.215, 8.434], [2.774, 9.054, 7.759], [1.888, 3.141, 2.677], [8.392, 10.616, 0.082], [2.375, 9.546, 2.521], [10.208, 4.895, 7.627], [3.938, 5.081, 7.85], [10.024, 7.433, 8.273], [2.089, 7.218, 9.985], [4.358, 8.82, 4.585], [6.808, 5.995, 1.342], [8.007, 1.736, 7.698], [4.551, 0.578, 3.037], [0.093, 6.698, 5.638], [2.026, 8.657, 5.364], [5.162, 6.359, 9.682], [3.047, 0.81, 7.673], [7.628, 5.054, 9.834], [7.816, 7.816, 10.503], [8.472, 8.05, 5.792], [7.732, 2.568, 10.463], [3.826, 7.914, 1.174], [9.352, 9.845, 3.211], [0.096, 4.259, 4.691], [5.209, 10.173, 7.187], [5.398, 3.711, 9.54], [1.988, 0.58, 4.991], [2.864, 1.9, 9.936], [4.247, 4.492, 0.997], [5.572, 2.201, 1.255], [9.693, 2.655, 2.829], [4.787, 7.541, 6.886], [4.865, 8.776, 9.3], [7.123, 2.21, 5.011], [1.806, 6.612, 7.533], [0.588, 0.738, 2.948], [8.42, 5.332, 4.801], [2.178, 3.147, 5.858], [7.121, 10.234, 5.485], [5.583, 9.994, 0.754], [4.714, 6.218, 3.27], [5.499, 5.246, 5.691], [7.453, 0.925, 2.302], [6.305, 8.404, 2.515], [5.496, 3.08, 7.208], [2.933, 5.58, 5.092], [5.623, 0.913, 9.302], [6.996, 3.899, 2.961], [8.522, 7.208, 3.082], [2.598, 10.048, 10.284], [9.382, 5.143, 2.009], [8.205, 9.665, 8.074], [9.895, 1.899, 5.508], [0.105, 1.975, 0.534], [10.257, 7.195, 0.182], [10.438, 9.809, 5.864], [7.844, 4.345, 7.316], [0.188, 10.024, 8.455], [10.427, 1.921, 8.47], [7.194, 6.831, 7.751], [0.518, 7.965, 2.799], [1.281, 5.581, 2.541], [6.389, 7.41, 4.909], [0.151, 9.893, 0.43], [1.8, 4.621, 0.224], [9.93, 4.627, 10.284], [4.657, 1.504, 5.404], [4.369, 3.519, 3.754]], "Ta": [[8.662, 6.104, 0.459], [4.433, 6.859, 5.122], [6.661, 0.868, 0.345], [3.982, 10.543, 9.014]], "Zr": [[1.667, 8.451, 0.992], [6.249, 1.278, 6.733], [5.709, 7.841, 0.359], [1.073, 0.872, 9.817], [6.267, 4.027, 0.634], [0.768, 9.662, 3.967], [3.318, 3.81, 9.695], [6.004, 5.06, 8.059], [0.73, 5.797, 9.305], [9.582, 0.545, 7.127], [5.783, 2.021, 3.412], [10.34, 6.295, 3.638], [3.191, 4.807, 2.633], [6.771, 8.639, 6.884], [1.003, 2.241, 4.309], [4.17, 3.595, 5.798], [3.4, 10.233, 5.953], [8.84, 6.223, 6.729], [4.405, 9.381, 2.609], [8.691, 3.318, 4.454], [9.355, 8.981, 9.7], [8.842, 3.335, 8.786], [7.722, 8.964, 3.944], [1.269, 4.908, 6.386], [6.862, 5.965, 3.462], [0.853, 8.443, 7.036], [0.342, 3.863, 1.45], [3.623, 7.208, 8.553], [9.505, 0.725, 1.839]]}}, "structure_relaxed_by_dft": {"cubic_cell_side_angstrom": 10.609, "positions_angstrom": {"O": [[1.81, 4.16, 8.438], [2.795, 9.001, 7.755], [1.854, 3.125, 2.689], [8.331, 10.515, 0.104], [2.313, 9.441, 2.504], [10.215, 4.802, 7.639], [4.026, 5.091, 7.708], [10.012, 7.353, 8.252], [2.1, 7.168, 9.903], [4.385, 9.116, 4.45], [6.726, 6.028, 1.438], [8.048, 1.711, 7.649], [4.285, 0.815, 2.893], [0.098, 6.627, 5.652], [2.274, 8.374, 5.32], [5.085, 6.241, 9.724], [3.08, 0.801, 7.858], [7.565, 5.055, 9.885], [7.784, 7.776, 10.478], [8.39, 7.938, 5.753], [7.756, 2.54, 10.427], [3.782, 7.932, 1.1], [9.35, 9.802, 3.219], [0.059, 4.17, 4.711], [5.218, 10.122, 7.174], [5.381, 3.629, 9.556], [1.909, 0.502, 5.096], [2.867, 1.912, 10.12], [4.237, 4.476, 1.056], [5.6, 2.209, 1.253], [9.622, 2.594, 2.77], [4.702, 7.544, 6.742], [4.994, 8.628, 9.157], [7.075, 2.233, 5.003], [1.835, 6.51, 7.514], [0.642, 0.707, 2.93], [8.354, 5.296, 4.826], [2.246, 3.131, 5.808], [7.219, 10.251, 5.527], [5.3, 10.114, 0.504], [4.538, 6.387, 3.203], [5.48, 5.368, 5.404], [7.361, 0.793, 2.318], [6.226, 8.631, 2.346], [5.56, 3.146, 7.133], [2.874, 5.584, 5.044], [5.75, 0.958, 9.14], [6.95, 3.869, 2.944], [8.364, 7.2, 3.1], [2.626, 9.946, 10.267], [9.311, 5.107, 2.061], [8.209, 9.58, 8.031], [9.846, 1.774, 5.415], [0.087, 1.955, 0.467], [10.243, 7.162, 0.221], [10.471, 9.589, 5.828], [7.87, 4.316, 7.356], [0.225, 9.921, 8.396], [10.455, 1.843, 8.36], [7.13, 6.788, 7.748], [0.448, 7.901, 2.807], [1.201, 5.553, 2.579], [6.222, 7.607, 4.806], [0.165, 9.855, 0.411], [1.792, 4.624, 0.283], [9.873, 4.615, 10.288], [4.636, 1.479, 5.408], [4.364, 3.564, 3.723]], "Ta": [[8.606, 6.106, 0.537], [4.153, 7.139, 4.971], [6.671, 0.93, 0.288], [4.124, 10.404, 9.091]], "Zr": [[1.62, 8.355, 0.951], [6.253, 1.281, 6.746], [5.664, 7.795, 0.394], [1.17, 0.833, 9.734], [6.234, 4.066, 0.71], [0.781, 9.581, 3.94], [3.331, 3.763, 9.753], [6.051, 4.978, 8.138], [0.749, 5.725, 9.3], [9.551, 0.437, 7.034], [5.724, 2.023, 3.402], [10.21, 6.279, 3.667], [3.112, 4.823, 2.66], [6.711, 8.553, 6.803], [1.033, 2.2, 4.322], [4.229, 3.737, 5.766], [3.433, 10.251, 6.0], [8.821, 6.19, 6.755], [4.309, 9.581, 2.439], [8.652, 3.28, 4.415], [9.321, 8.936, 9.651], [8.933, 3.25, 8.743], [7.608, 9.019, 3.836], [1.281, 4.838, 6.363], [6.685, 5.915, 3.624], [0.919, 8.321, 7.035], [0.301, 3.81, 1.458], [3.656, 7.106, 8.48], [9.498, 0.686, 1.817]]}}, "run_times": ["melt and quench on the learned potential PET-MAD-S 1.6 (with VASP's single points, to correct its pressure), 6 runs (97 to 101 atoms): 5,037 to 8,434 s each on 4 vCPUs (AMD EPYC).", "r²SCAN+rVV10 relaxation in VASP, 6 runs (97 to 101 atoms): 297 to 1,126 s each on 16 vCPUs (AMD EPYC, Intel Xeon).", "r²SCAN response to a field in VASP, 4 runs (97 to 100 atoms): 1,077 to 2,203 s each on 16 vCPUs (AMD EPYC, Intel Xeon).", "r²SCAN+rVV10 force constants in VASP, 4 runs (97 to 100 atoms): 565 to 849 s each on 16 vCPUs (AMD EPYC).", "r²SCAN+rVV10 elastic constants in VASP, 6 runs (97 to 101 atoms): 706 to 1,399 s each on 16 vCPUs (AMD EPYC, Intel Xeon).", "HSE06 levels in VASP, 4 runs (97 to 100 atoms): 235 to 419 s each on 16 vCPUs (AMD EPYC).", "r²SCAN optical spectrum in VASP, 4 runs (97 to 100 atoms): 890 to 1,074 s each on 16 vCPUs (AMD EPYC, Intel Xeon)."]}